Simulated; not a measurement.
{"formula": "Sr5CaAg6", "space_group": "Immm", "property": "relaxed structure and formation energy", "method": {"name": "r²SCAN", "program": "dft", "known_error": "On alloys and other crystals with few anions or none in our tests, it missed measured formation enthalpies by 0.05 eV per atom and volumes by 1.5% on average. Its competing phases and elements may have used any of our builds. Put on one zero, their energies agreed within 0.13 meV per atom in nine of ten, but about one magnetic run in fifty ended in another state."}, "notes": ["A learned potential took the relaxation's first steps, and DFT finished it. No distortion of lower symmetry was looked for, except any that an order of spins or orbitals brings, so the crystal may be unstable against one.", "The hull is built from a list of measured and predicted phases of these elements, in the same method. Most of those were relaxed by a learned potential and then loosely by DFT, which in a few left the potential's cell as it was.", "In our tests the cohesive energies of 22 transition metals missed by 0.4 eV per atom on average, and a compound carries its elements' errors in proportion.", "The states at the Fermi level are averaged over about 0.1 eV.", "A label such as Sr1 counts that element's sites, in the structure's order.", "The formation energy is relative to fcc Sr (ferromagnetic in r²SCAN, unlike the real metal; the moments lower that metal by about 8 meV per Sr atom), fcc Ca and fcc Ag.", "Our list of phases has no other structure of this formula, so none was compared."], "values": {"formation_energy_eV_per_atom": -0.231, "energy_above_hull_meV_per_atom": 62, "cohesive_energy_eV_per_atom": 2.59, "band_gap_eV": 0.0, "states_at_fermi_level_per_eV_per_atom": 0.83, "unenhanced_sommerfeld_coefficient_mJ_per_K2_per_mol_of_atoms": 1.95, "density_g_per_cm3": 5.4, "volume_Å3_per_atom": 28.84, "magnetic_order": "none", "dimensions_of_bonding": 3, "is_polar": false, "nearest_neighbours_Å": {"Ca–Ag": 3.23, "Sr–Ag": 3.29}, "neighbours": {"Sr1": "8 Ag (4 at 3.33 and 4 at 3.44 Å), 4 Sr at 3.85 Å and 2 Ca at 3.85 Å", "Sr2": "8 Ag (2 at 3.29, 4 at 3.30 and 2 at 3.43 Å) and 4 Sr (2 at 3.85 and 2 at 3.87 Å)", "Sr3": "8 Ag (6 at 3.40 and 2 at 3.41 Å) and 6 Sr (4 at 3.85 and 2 at 3.87 Å)", "Ca": "8 Ag (4 at 3.23 and 4 at 3.26 Å) and 6 Sr (2 at 3.85 and 4 at 3.90 Å)", "Ag1": "2 Ca at 3.26 Å, 6 Sr (2 at 3.29, 2 at 3.41 and 2 at 3.44 Å) and 1 Ag at 3.54 Å", "Ag2": "1 Ca at 3.23 Å, 7 Sr at 3.30 to 3.43 Å and 1 Ag at 3.68 Å"}, "lowest_mixture_of_other_formulas": [{"formula": "SrAg", "space_group": "Pnma", "share_of_atoms": 0.833, "formation_energy_eV_per_atom": -0.29, "structure_is_from": "the Materials Project"}, {"formula": "CaAg", "space_group": "Pnma", "share_of_atoms": 0.167, "formation_energy_eV_per_atom": -0.308, "structure_is_by_analogy": true}], "energy_above_that_mixture_meV_per_atom": 62}, "structure": {"cell": {"a": 5.479, "b": 7.696, "c": 16.41}, "sites": [["Sr", "2a", 0, 0, 0], ["Sr", "4i", 0, 0, 0.3311], ["Sr", "4j", 0.5, 0, 0.1645], ["Ca", "2d", 0.5, 0, 0.5], ["Ag", "4h", 0, 0.2302, 0.5], ["Ag", "8l", 0, 0.2606, 0.1617]], "relaxed_in": "r²SCAN", "before_relaxation": {"source": "a calculated one from the Alexandria database", "space_group": "Immm", "cell": {"a": 5.497, "b": 7.829, "c": 16.49}, "sites": [["Sr", "2a", 0, 0, 0], ["Sr", "4i", 0, 0, 0.3322], ["Sr", "4j", 0.5, 0, 0.1655], ["Ca", "2d", 0.5, 0, 0.5], ["Ag", "4h", 0, 0.2357, 0.5], ["Ag", "8l", 0, 0.2584, 0.1619]]}}, "notes_on_the_results": {"notes": ["The CaAg in the mixture lies 2 meV per atom below a measured form, which is in space group Cmcm (COD 1509163).", "No lower state came from starting with parallel or opposed spins."]}, "run_times": {"relaxation_and_ground_state": ["The learned potential PET-MAD, first guess at the structure, which DFT may not use (12 atoms): 9 s on 4 vCPUs (AMD EPYC).", "r²SCAN single point, 3 runs (12 atoms): from 9 s (120 k-points, light settings) to 20 s (243 k-points) on 4 vCPUs (AMD EPYC), summing to 40 s.", "r²SCAN single point, 8 runs (12 atoms, 120 k-points, spin-polarised, light settings): 7 to 14 s each on 16 vCPUs (AMD EPYC), summing to 82 s.", "r²SCAN relaxation, 2 runs (12 atoms): 15 s (135 k-points, 5 steps) and 18 s (243 k-points, 4 steps) on 16 vCPUs (AMD EPYC).", "r²SCAN single point with band energies (12 atoms, 135 k-points, bands at 110 k-points): 20 s on 16 vCPUs (AMD EPYC).", "Together these used 39 vCPU-minutes."]}}